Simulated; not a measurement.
{"formula": "C7H13N5", "space_group": "P-1", "property": "relaxed structure and formation energy", "method": {"name": "r²SCAN+rVV10", "program": "dft", "known_error": "On molecular and organic crystals with hydrogen in our tests, none with a Hubbard U, it put 14 formation energies 0.1 eV per atom below their measured enthalpies, and made volumes 5% too small, on average. Its competing phases and elements may have used any of our builds. Put on one zero, their energies agreed within 0.13 meV per atom in nine of ten, but about one magnetic run in fifty ended in another state."}, "notes": ["The hull is built from a list of measured and predicted phases of these elements, in the same method. Most of those were relaxed by a learned potential and then loosely by DFT, which in a few left the potential's cell as it was.", "The formation energy leaves out zero-point energy, which matters with so much hydrogen, and in our tests those of compounds rich in N–H bonds lay 0.06 to 0.19 eV per atom below their measured enthalpies.", "The cohesive energy is relative to free atoms, and not to free molecules.", "An organic compound can lie far above the hull and still keep, since its bonds change only over high barriers.", "The groups are judged by their atoms' distances, and leave out bonds to metals.", "A label such as C1 counts that element's sites, in the structure's order.", "The formation energy is relative to graphite, H₂ molecules and N₂ molecules.", "Our list of phases has no other structure of this formula, so none was compared.", "In a crystal of molecules, the gap in r²SCAN+rVV10 was typically 35 to 45% narrower than by G₀W₀ in our tests."], "structure": {"cell": {"a": 6.048, "b": 8.052, "c": 8.581, "alpha": 89.57, "beta": 110.58, "gamma": 91.33}, "sites": [["C", "2i", 0.0679, 0.4381, 0.3087], ["C", "2i", 0.0721, 0.2651, 0.2419], ["C", "2i", 0.1037, 0.9091, 0.2807], ["C", "2i", 0.129, 0.014, 0.8015], ["C", "2i", 0.1638, 0.4773, 0.785], ["C", "2i", 0.3623, 0.7609, 0.8446], ["C", "2i", 0.3729, 0.5858, 0.7838], ["H", "2i", 0.053, 0.2661, 0.11], ["H", "2i", 0.0942, 0.4276, 0.4413], ["H", "2i", 0.1229, 0.8428, 0.6205], ["H", "2i", 0.1719, 0.3572, 0.7296], ["H", "2i", 0.173, 0.454, 0.9133], ["H", "2i", 0.1721, 0.0105, 0.9361], ["H", "2i", 0.2189, 0.5101, 0.3011], ["H", "2i", 0.2347, 0.2037, 0.3147], ["H", "2i", 0.2681, 0.08, 0.7704], ["H", "2i", 0.3785, 0.5918, 0.6579], ["H", "2i", 0.375, 0.7639, 0.975], ["H", "2i", 0.4995, 0.8425, 0.8286], ["H", "2i", 0.4611, 0.4685, 0.1377], ["N", "2i", 0.1308, 0.8374, 0.7464], ["N", "2i", 0.1901, 0.8611, 0.4397], ["N", "2i", 0.2565, 0.881, 0.2038], ["N", "2i", 0.4043, 0.8023, 0.4611], ["N", "2i", 0.4433, 0.8133, 0.3207]], "relaxed_in": "r²SCAN+rVV10", "before_relaxation": {"source": "a measured one from the Crystallography Open Database", "space_group": "P-1", "cell": {"a": 6.166, "b": 8.391, "c": 8.684, "alpha": 90.06, "beta": 110.35, "gamma": 93.18}, "sites": [["C", "2i", 0.0729, 0.4221, 0.3046], ["C", "2i", 0.0784, 0.2519, 0.2485], ["C", "2i", 0.0964, 0.9083, 0.2803], ["C", "2i", 0.1291, 0.0184, 0.796], ["C", "2i", 0.1508, 0.504, 0.7944], ["C", "2i", 0.3502, 0.7782, 0.8398], ["C", "2i", 0.3574, 0.607, 0.7868], ["H", "2i", 0.071, 0.2451, 0.1348], ["H", "2i", 0.094, 0.422, 0.4236], ["H", "2i", 0.12, 0.8488, 0.6309], ["H", "2i", 0.15, 0.394, 0.758], ["H", "2i", 0.162, 0.4943, 0.914], ["H", "2i", 0.172, 0.0195, 0.9139], ["H", "2i", 0.208, 0.4864, 0.2966], ["H", "2i", 0.216, 0.2011, 0.3181], ["H", "2i", 0.252, 0.0757, 0.7671], ["H", "2i", 0.363, 0.6039, 0.6761], ["H", "2i", 0.363, 0.7864, 0.958], ["H", "2i", 0.474, 0.8495, 0.8234], ["H", "2i", 0.493, 0.4332, 0.1404], ["N", "2i", 0.1253, 0.8478, 0.7408], ["N", "2i", 0.1815, 0.8602, 0.4345], ["N", "2i", 0.2383, 0.8807, 0.1988], ["N", "2i", 0.3864, 0.8008, 0.4494], ["N", "2i", 0.4191, 0.8124, 0.309]]}}, "values": {"formation_energy_eV_per_atom": -0.062, "energy_above_hull_meV_per_atom": 194, "cohesive_energy_eV_per_atom": 4.39, "band_gap_eV": 5.66, "gap_is_direct": false, "least_direct_gap_eV": 5.67, "density_g_per_cm3": 1.42, "volume_Å3_per_atom": 7.82, "magnetic_order": "none", "covalent_groups_of_non_metals_per_formula_unit": {"C7H13N5": 1}, "dimensions_of_bonding": 0, "is_polar": false, "nearest_neighbours_Å": {"H–N": 1.06, "C–H": 1.09, "N–N": 1.31, "C–N": 1.33}, "neighbours": {"C1, C5 and C7": "2 H at 1.09 to 1.10 Å (106 to 107° apart) and 2 C at 1.51 to 1.52 Å (C–C–C 111 to 112°)", "C2, C4 and C6": "2 H at 1.09 to 1.10 Å (109 to 111° apart), 1 N at 1.50 Å and 1 C at 1.48 to 1.52 Å (N–C–C 110 to 112°)", "C3": "2 N at 1.33 and 1.34 Å (111° apart) and 1 C at 1.48 Å", "H1, H2, H4, H5, H6, H7, H8, H9, H10, H11, H12 and H13": "1 C at 1.09 to 1.10 Å", "H3": "1 N at 1.06 Å, facing 1 N at 1.74 Å (N–H···N 165°)", "N1": "1 H at 1.06 Å and 3 C at 1.50 Å", "N2 and N3": "1 C at 1.33 to 1.34 Å and 1 N at 1.34 Å (C–N–N 105°)", "N4 and N5": "2 N at 1.31 to 1.34 Å (109 to 110° apart)"}, "lowest_mixture_of_other_formulas": [{"formula": "NH3", "space_group": "P2_13", "share_of_atoms": 0.64, "formation_energy_eV_per_atom": -0.365, "structure_is_from": "the Materials Project"}, {"formula": "C", "share_of_atoms": 0.26}, {"formula": "C3H6N6", "space_group": "P2_1/c", "share_of_atoms": 0.1, "formation_energy_eV_per_atom": -0.23}], "energy_above_that_mixture_meV_per_atom": 194}, "measured": ["Measured at an unlisted temperature: a = 6.166 Å, b = 8.391 Å, c = 8.684 Å, α = 90.06°, β = 110.35° and γ = 93.18° (Lyakhov et al., Acta Crystallographica C, 2003; COD 2013102). The relaxed volume is 7.0% smaller. In the measured cell, the relaxed fractional coordinates put every atom but H within 0.27 Å of its measured place, and every H within 0.45 Å. A measured place of H is often rough, above all where it was found with X-rays, which hardly see H and put it too near the atom that it is bonded to."], "notes_on_the_results": {"notes": ["DFT reaches this structure both by itself and after a learned potential has taken the relaxation's first steps. No distortion of lower symmetry was looked for, except any that an order of spins or orbitals brings, so the crystal may be unstable against one.", "Its volume ends 7% smaller than in the measured structure from which it began. The calculation leaves out thermal and zero-point expansion.", "The strongest bonds, judged by their lengths, form separate C₇H₁₃N₅ groups, and the shortest contact between those is H–N at 1.74 Å. Between atoms other than H it is N–N at 2.78 Å.", "No moments survive from a start with parallel spins.", "The band gap is indirect, from the zone-boundary point k = (−0.5, 0.5, 0.5) to a point near k = (−0.55, 0.36, 0.25). At their nearest, the two edges' k-points lie 0.25 Å⁻¹ apart. The least direct gap lies at a point near k = (0.45, 0.32, −0.56). Here k is in the reciprocal axes of the conventional cell."]}, "run_times": {"relaxation_and_ground_state": ["The learned potential PET-MAD, first guess at the structure, which DFT may not use (50 atoms): 23 s on 4 vCPUs (Intel Xeon).", "r²SCAN+rVV10 single point, 2 runs (50 atoms, 32 k-points, spin-polarised): 14 to 15 s each on 16 vCPUs (AMD EPYC).", "r²SCAN+rVV10 relaxation, 5 runs (50 atoms): from 9 s (18 k-points, 3 steps) to 27 s (32 k-points, 13 steps) on 16 vCPUs (AMD EPYC), summing to 83 s.", "r²SCAN+rVV10 single point with band energies, 3 runs (50 atoms, 32 k-points): from 10 s (bands at 15 k-points) to 20 s (bands at 106 k-points) on 16 vCPUs (AMD EPYC), summing to 44 s.", "Together these used 43 vCPU-minutes."]}}